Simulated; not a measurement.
{"formula": "C9H18Cu2N7", "space_group": "P-1", "property": "relaxed structure and formation energy", "method": {"name": "r²SCAN+rVV10", "program": "dft", "known_error": "On molecular and organic crystals with hydrogen in our tests, none with a Hubbard U, it put 14 formation energies 0.1 eV per atom below their measured enthalpies, and made volumes 5% too small, on average. Its competing phases and elements may have used any of our builds. Put on one zero, their energies agreed within 0.13 meV per atom in nine of ten, but about one magnetic run in fifty ended in another state."}, "notes": ["The hull is built from a list of measured and predicted phases of these elements, in the same method. Most of those were relaxed by a learned potential and then loosely by DFT, which in a few left the potential's cell as it was.", "In our tests the cohesive energies of 22 transition metals missed by 0.4 eV per atom on average, and a compound carries its elements' errors in proportion.", "The formation energy leaves out zero-point energy, which matters with so much hydrogen, and in our tests those of compounds rich in N–H bonds lay 0.06 to 0.19 eV per atom below their measured enthalpies.", "The cohesive energy is relative to free atoms, and not to free molecules.", "An organic compound can lie far above the hull and still keep, since its bonds change only over high barriers.", "The groups are judged by their atoms' distances, and leave out bonds to metals.", "A label such as Cu1 counts that element's sites, in the structure's order.", "The formation energy is relative to fcc Cu, graphite, N₂ molecules and H₂ molecules.", "Our list of phases has no other structure of this formula, so none was compared.", "Without a U, the gap in r²SCAN+rVV10 of a compound with moments on an open d shell can be several times too narrow.", "r²SCAN+rVV10 can choose the wrong magnetic order, or give one to a crystal that really has none."], "caution": "Some of these results are doubtful; see the notes after them.", "values": {"formation_energy_eV_per_atom": -0.065, "energy_above_hull_meV_per_atom": 182, "cohesive_energy_eV_per_atom": 4.32, "band_gap_eV": 1.6, "gap_is_direct": false, "least_direct_gap_eV": 1.76, "density_g_per_cm3": 1.78, "volume_Å3_per_atom": 9.09, "magnetic_order": "ferromagnetic", "kind_of_order_is_decided_in_this_method": false, "net_moment_μB_per_formula_unit": 1.0, "covalent_groups_of_non_metals_per_formula_unit": {"C6H18N4": 1, "CN": 3}, "dimensions_of_bonding": 0, "is_polar": false, "nearest_neighbours_Å": {"N–H": 1.02, "C–H": 1.09, "C–N": 1.17, "Cu–C": 1.89, "Cu–N": 2.03}, "neighbours": {"Cu1": "5 N at 2.03 to 2.07 Å [CuN₅ square pyramid]", "Cu2": "3 C (1 at 1.89 and 2 at 1.90 Å) [CuC₃ trigonal plane]", "C1, C2, C3, C4, C5 and C6": "2 H at 1.09 to 1.10 Å (107 to 109° apart), 1 N at 1.47 to 1.48 Å and 1 C at 1.51 Å (N–C–C 107 to 109°)", "C7, C8 and C9": "1 N at 1.17 Å and 1 Cu at 1.89 to 1.90 Å (N–C–Cu 177 to 179°)", "N1 and N6": "1 H at 1.02 to 1.03 Å, 2 C at 1.47 to 1.48 Å (C–N–C 114 to 115°) and 1 Cu at 2.04 to 2.06 Å", "N2 and N3": "2 H at 1.02 Å (106 to 107° apart), 1 C at 1.47 to 1.48 Å and 1 Cu at 2.03 to 2.04 Å (C–N–Cu 108 to 109°)", "N4": "1 C at 1.17 Å and 1 Cu at 2.07 Å (C–N–Cu 172°)", "N5 and N7": "1 C at 1.17 Å", "H1 and H10": "1 N at 1.02 Å, facing 1 N at 2.56 Å (N–H···N 137 to 141°)", "H2, H3, H4, H6, H8, H9, H12, H13, H14, H15, H16 and H17": "1 C at 1.09 to 1.10 Å", "H5": "1 N at 1.03 Å, facing 1 N at 1.97 Å (N–H···N 160°)", "H7": "1 N at 1.02 Å, facing 1 N at 2.35 Å (N–H···N 150°)", "H11": "1 N at 1.02 Å, facing 1 N at 2.92 Å (N–H···N 113°, beyond van der Waals contact)", "H18": "1 N at 1.02 Å, facing 1 N at 2.09 Å (N–H···N 175°)"}, "lowest_mixture_of_other_formulas": [{"formula": "NH3", "space_group": "P2_13", "share_of_atoms": 0.611, "formation_energy_eV_per_atom": -0.365, "structure_is_from": "the Materials Project"}, {"formula": "C", "share_of_atoms": 0.229}, {"formula": "C3H6N6", "space_group": "P2_1/c", "share_of_atoms": 0.104, "formation_energy_eV_per_atom": -0.23}, {"formula": "Cu", "share_of_atoms": 0.056}], "energy_above_that_mixture_meV_per_atom": 182}, "structure": {"cell": {"a": 7.165, "b": 8.613, "c": 11.399, "alpha": 78, "beta": 72.52, "gamma": 82.06}, "sites": [["Cu", "2i", 0.1021, 0.2358, 0.2947], ["Cu", "2i", 0.4029, 0.0938, 0.6623], ["C", "2i", 0.0648, 0.5381, 0.1562], ["C", "2i", 0.1561, 0.4923, 0.6287], ["C", "2i", 0.2526, 0.0392, 0.1051], ["C", "2i", 0.251, 0.2119, 0.0409], ["C", "2i", 0.2685, 0.4794, 0.0856], ["C", "2i", 0.2874, 0.6154, 0.6289], ["C", "2i", 0.3072, 0.1373, 0.5194], ["C", "2i", 0.3213, 0.9224, 0.795], ["C", "2i", 0.4339, 0.7621, 0.3193], ["N", "2i", 0.0419, 0.4747, 0.2896], ["N", "2i", 0.1149, 0.0291, 0.2322], ["N", "2i", 0.1846, 0.7733, 0.6014], ["N", "2i", 0.2453, 0.1664, 0.4328], ["N", "2i", 0.2745, 0.8129, 0.8742], ["N", "2i", 0.2968, 0.305, 0.1223], ["N", "2i", 0.3271, 0.6771, 0.3103], ["H", "2i", 0.0233, 0.9815, 0.771], ["H", "2i", 0.0483, 0.5062, 0.872], ["H", "2i", 0.047, 0.6687, 0.1384], ["H", "2i", 0.1042, 0.254, 0.0314], ["H", "2i", 0.1429, 0.5256, 0.3141], ["H", "2i", 0.1445, 0.5007, 0.5341], ["H", "2i", 0.1542, 0.9296, 0.2881], ["H", "2i", 0.2157, 0.9639, 0.0505], ["H", "2i", 0.2167, 0.3714, 0.6575], ["H", "2i", 0.1922, 0.7981, 0.5088], ["H", "2i", 0.2546, 0.8593, 0.6166], ["H", "2i", 0.2924, 0.5158, -0.0152], ["H", "2i", 0.3125, 0.6045, 0.7202], ["H", "2i", 0.3561, 0.2268, 0.9476], ["H", "2i", 0.3986, 0.9973, 0.1157], ["H", "2i", 0.3753, 0.5333, 0.1124], ["H", "2i", 0.4305, 0.6025, 0.5607], ["H", "2i", 0.4381, 0.2725, 0.1255]], "relaxed_in": "r²SCAN+rVV10", "before_relaxation": {"source": "a measured one from the Crystallography Open Database", "space_group": "P-1", "cell": {"a": 7.363, "b": 8.741, "c": 11.492, "alpha": 77.84, "beta": 73.78, "gamma": 83.18}, "sites": [["Cu", "2i", 0.0944, 0.2356, 0.2963], ["Cu", "2i", 0.4001, 0.0996, 0.6648], ["C", "2i", 0.0793, 0.532, 0.1524], ["C", "2i", 0.1434, 0.4917, 0.6395], ["C", "2i", 0.2329, 0.0378, 0.1147], ["C", "2i", 0.2395, 0.2055, 0.0501], ["C", "2i", 0.2683, 0.4689, 0.0909], ["C", "2i", 0.2766, 0.6118, 0.6375], ["C", "2i", 0.2989, 0.1424, 0.521], ["C", "2i", 0.3224, 0.9241, 0.7997], ["C", "2i", 0.4306, 0.7581, 0.3203], ["N", "2i", 0.047, 0.4715, 0.2857], ["N", "2i", 0.1033, 0.0289, 0.2408], ["N", "2i", 0.184, 0.767, 0.6055], ["N", "2i", 0.2352, 0.1692, 0.4395], ["N", "2i", 0.2855, 0.8176, 0.8742], ["N", "2i", 0.287, 0.2968, 0.1299], ["N", "2i", 0.3213, 0.6764, 0.3153], ["H", "2i", 0.0137, 0.9908, 0.7598], ["H", "2i", 0.0171, 0.5014, 0.878], ["H", "2i", 0.0739, 0.6457, 0.1359], ["H", "2i", 0.1175, 0.2438, 0.0349], ["H", "2i", 0.1343, 0.508, 0.3138], ["H", "2i", 0.1388, 0.4915, 0.556], ["H", "2i", 0.145, 0.9504, 0.2934], ["H", "2i", 0.1878, 0.976, 0.0688], ["H", "2i", 0.1897, 0.3881, 0.6736], ["H", "2i", 0.1926, 0.7896, 0.5241], ["H", "2i", 0.241, 0.8407, 0.6242], ["H", "2i", 0.2873, 0.495, 0.0022], ["H", "2i", 0.3011, 0.5994, 0.7177], ["H", "2i", 0.3345, 0.2151, 0.9715], ["H", "2i", 0.359, 0.9958, 0.1199], ["H", "2i", 0.3649, 0.5165, 0.1115], ["H", "2i", 0.3962, 0.599, 0.5769], ["H", "2i", 0.4064, 0.2669, 0.1376]]}}, "measured": ["Measured at 295 K: a = 7.363 Å, b = 8.741 Å, c = 11.492 Å, α = 77.84°, β = 73.78° and γ = 83.18° (Corfield et al., Acta Crystallographica E, 2012; COD 2236956). The relaxed volume is 5.6% smaller. In the measured cell, the relaxed fractional coordinates put every atom but H within 0.16 Å of its measured place, and every H within 0.29 Å. A measured place of H is often rough, above all where it was found with X-rays, which hardly see H and put it too near the atom that it is bonded to. One C atom's nearest N in the measured crystal lies at 1.13 Å, and in the relaxed one those two lie 1.17 Å apart. Either the calculation or the measurement may be at fault, since published coordinates are often much less sure than the cell."], "notes_on_the_results": {"notes": ["DFT reaches this structure both by itself and after a learned potential has taken the relaxation's first steps. No distortion of lower symmetry was looked for, except any that an order of spins or orbitals brings, so the crystal may be unstable against one.", "The lowest orders that were compared lie within 1 meV per magnetic atom of each other, so in this method the crystal would order only below about 10 K, if at all, unless other pairs of spins couple more strongly.", "Its volume ends 6% smaller than in the measured structure from which it began. The calculation leaves out thermal and zero-point expansion.", "The strongest bonds, judged by their lengths, form separate Cu₂C₉N₇H₁₈ groups, and the shortest contact between those is N–H at 1.97 Å. Between atoms other than H it is N–N at 2.95 Å.", "The magnetic order is undecided, since the lowest states are too close to rank with confidence.", "The gap depends on the order: in r²SCAN+rVV10 and on the same k-points, another state, with opposed spins and no net moment, has a gap that is 0.06 eV wider.", "The band gap runs from the top of the valence bands at the zone-boundary point k = (0.5, 0, 0) in the majority spin to the bottom of the conduction bands at the zone-boundary point k = (0.5, 0.5, 0) in the other. The least direct gap within one spin lies at a point near k = (0.23, 0.4, 0.5). Here k is in the reciprocal axes of the conventional cell."]}, "run_times": {"relaxation_and_ground_state": ["The learned potential PET-MAD, first guess at the structure, which DFT may not use (72 atoms): 35 s on 4 vCPUs (AMD EPYC).", "r²SCAN+rVV10 single point, 24 runs: from 7 s (72 atoms, 12 k-points, light settings) to 45 s (72 atoms, 12 k-points, spin-polarised, light settings) on 16 vCPUs, summing to 9.5 min.", "r²SCAN+rVV10 relaxation, 5 runs (72 atoms, spin-polarised): from 32 s (18 k-points, 2 steps) to 2.1 min (18 k-points, 12 steps) on 16 vCPUs (Intel Xeon), summing to 6.3 min.", "r²SCAN+rVV10 single point with band energies, 3 runs (72 atoms, 72 k-points, spin-polarised): from 1.7 min (bands at 15 k-points) to 5.0 min (bands at 74 k-points) on 16 vCPUs (Intel Xeon), summing to 9.6 min.", "Together these used 6.8 vCPU-hours."]}}